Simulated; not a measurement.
{"formula": "RaVSeS2", "space_group": "Amm2", "property": "electric field gradients and quadrupole couplings", "method": {"name": "r²SCAN+rVV10", "program": "dft", "known_error": "In our tests on 74 crystals, none a known magnet or with a U, 83 quadrupole couplings lay typically 10% from the measured ones, but small ones can be far off, and in four salts with nearly degenerate d orbitals Fe's Mössbauer splittings were mostly 1.6 to 3 times too large."}, "notes": ["The gradients are for atoms at rest. Vzz is the tensor's principal value of largest size. A coupling is the size of eQVzz/h, for the isotope's tabulated quadrupole moment Q (Stone, IAEA, INDC(NDS)-0833, 2021). A site's number counts its element's sites in the structure's order.", "We haven't compared a gradient at Ra1 and Ra2 with measurement, so the known error doesn't cover it.", "The gradients are those of the magnetic state, whose order, uneven filling of the orbitals or slight distortion can give a site a gradient or an asymmetry that the structure's symmetry forbids. Where it makes a site's atoms differ, the largest is given. An NQR line leaves out the hyperfine field of that order, which would split it.", "The values leave out spin–orbit coupling.", "The remaining notes are on the crystal's structure and ground state.", "Nearly all the compounds of Ra from which the hull is built are copies of like elements' compounds, so a missing competing phase is likelier than usual.", "Without a U, r²SCAN+rVV10 can turn an insulating sulfide or selenide with moments into a metal, as r²SCAN did GaV₄S₈ in our tests, though most such metals had no gap in HSE06 either.", "r²SCAN+rVV10 can give a metal moments that are too large, or that the real one lacks, and can choose the wrong order."], "caution": "Some of these results are doubtful; see the notes after them.", "structure": {"cell": {"a": 5.857, "b": 6.848, "c": 11.93}, "sites": [["Ra", "2a", 0, 0, 0], ["Ra", "2b", 0.5, 0, 0.3323], ["V", "4c", 0.2554, 0, 0.6591], ["Se", "4d", 0, 0.2477, 0.2517], ["S", "2a", 0, 0, 0.5086], ["S", "2b", 0.5, 0, 0.8196], ["S", "4e", 0.5, 0.2403, 0.5817]], "relaxed_in": "r²SCAN+rVV10", "starting_structure": "a guess, made by putting other elements into another crystal's structure, with its cell estimated from like compounds, by learned potentials and a fit to DFT's volumes"}, "values": {"sites": {"Ra1": {"Vzz_1e21_V_per_m2": 15.7, "asymmetry": 0.34}, "Ra2": {"Vzz_1e21_V_per_m2": 9.7, "asymmetry": 0.37}, "V": {"Vzz_1e21_V_per_m2": -0.92, "asymmetry": 0.82, "Vzz_axis": "at 14° to its shortest bond (to S)", "isotope": "51V", "quadrupole_coupling_size_MHz": 1.15, "highest_NQR_line_MHz": 0.229}, "Se": {"Vzz_1e21_V_per_m2": -9.76, "asymmetry": 0.44}, "S1": {"Vzz_1e21_V_per_m2": -1.25, "asymmetry": 0.14, "isotope": "33S", "quadrupole_coupling_size_MHz": 2.09, "highest_NQR_line_MHz": 1.05}, "S2": {"Vzz_1e21_V_per_m2": -3.03, "asymmetry": 0.62, "isotope": "33S", "quadrupole_coupling_size_MHz": 5.09, "highest_NQR_line_MHz": 2.7}, "S3": {"Vzz_1e21_V_per_m2": -3.25, "asymmetry": 0.01, "isotope": "33S", "quadrupole_coupling_size_MHz": 5.46, "highest_NQR_line_MHz": 2.73}}}, "ground_state": {"method": "r²SCAN+rVV10", "program": "dft", "energy_above_hull_meV_per_atom": 25, "magnetic_order": "ferromagnetic"}, "notes_on_the_results": {"notes": ["By Löwdin's projections, V's d orbitals hold 3.69 electrons, and dxy + dx²−y² − (dxz + dyz)/2 − dz² is +0.05, with z along the axis of Vzz. These counts move charge from anions to cations, so they compare only between sites with like neighbours, and to about 0.03 electron. A positive imbalance makes Vzz more positive, but uneven p orbitals, which aren't counted, often outweigh it.", "At Ra1, Ra2, Se, S1, S2 and S3, a coarser mesh of k-points may change the gradient by up to a quarter, or by 0.04 × 10²¹ V/m² where it is small.", "Where the asymmetry is near 1, Vzz's sign and axis say little."]}, "run_times": {"this_property": ["r²SCAN+rVV10 single point with electric field gradients, 2 runs (10 atoms, spin-polarised): 1.9 min (768 k-points) and 3.4 min (1,728 k-points) on 16 vCPUs (Intel Xeon).", "r²SCAN+rVV10 single point (10 atoms, 512 k-points, spin-polarised): 1.8 min on 16 vCPUs (Intel Xeon).", "Together these used 1.9 vCPU-hours."]}}